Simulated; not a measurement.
{"formula": "RbUO2(NO3)3", "space_group": "R-3c", "property": "band gap", "method": {"name": "HSE06, without phonons or spin–orbit coupling, but for the values that name the coupling", "program": "dft"}, "notes": ["The nitrate ion also absorbs light near 4.1 eV, by an excitation within the ion, which a band gap leaves out (in water at 303 nm: Holliman et al., 2017, Sci. Rep. 7, 11105).", "The change that spin–orbit coupling makes to the gap is from HSE06 made self-consistent with it.", "Coordinates of k are in the reciprocal axes of the conventional cell."], "structure": {"cell": {"a": 9.425, "c": 18.851}, "sites": [["Rb", "6b", 0, 0, 0], ["U", "6a", 0, 0, 0.25], ["N", "18e", 0.3096, 0, 0.25], ["O", "12c", 0, 0, 0.1563], ["O", "18e", 0.4381, 0, 0.25], ["O", "36f", 0.0302, 0.4951, 0.911]], "relaxed_in": "r²SCAN", "starting_structure": "a measured one from the Crystallography Open Database"}, "values": {"band_gap_eV": 4.93, "gap_type": "direct", "valence_top_at": "Γ", "conduction_bottom_at": "Γ", "least_direct_gap_eV": 4.93, "band_gap_with_spin_orbit_eV": 4.64, "least_direct_gap_with_spin_orbit_eV": 4.64}, "ground_state": {"method": "r²SCAN", "program": "dft", "energy_above_hull_meV_per_atom": 0, "band_gap_eV": 3.05, "band_gap_with_spin_orbit_eV": 2.7, "magnetic_order": "none"}, "notes_on_the_results": {"notes": ["The conduction bands are as low at the zone-boundary point k = (0.5, 0, 0.5), to within 0.01 eV.", "A uranyl group also absorbs light from about 2.5 eV (Skrodzki et al., 2018, Sci. Rep. 8, 11629), by an excitation within the group, which a band gap leaves out."]}, "run_times": {"this_property": ["HSE06 single point with band energies, 2 runs (32 atoms): 87 s (9 k-points, bands at 2 k-points) and 1.9 min (16 k-points, bands at 3 k-points) on 16 vCPUs (AMD EPYC).", "HSE06+SOC single point with band energies (32 atoms, 9 k-points, bands at 2 k-points): 3.7 min on 32 vCPUs (AMD EPYC).", "Together these used 2.9 vCPU-hours."]}}